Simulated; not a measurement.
{"formula": "MnSiO3", "space_group": "C2/c", "property": "the elastic constants, and the bulk, shear and Young's moduli", "method": {"name": "small strains, starting from the crystal as relaxed in AM05", "program": "VASP 6.6.1", "run_in": "AM05", "as_run": ["VASP strained the relaxed crystal, in AM05."], "by_quantity": ["bulk modulus: AM05, Hill's mean"], "in_general": "The cell is strained slightly along each independent direction, its atoms are relaxed, and the elastic constants are read from the stresses, in the ground state's own method and magnetic order. The moduli are Hill's means for a dense polycrystal at 0 K. They say how a perfect crystal gives at first, and nothing of when it yields or breaks. Our DFT code, VASP or ABINIT gives the forces and stresses, and our own scripts fit the constants to them. Outside our DFT code they also relax the atoms, and they correct VASP's stress for its cutoff."}, "notes": ["VASP strained the relaxed crystal, in AM05."], "caution": "Some of these results are doubtful; see the notes after them.", "structure": {"cell": {"a": 10.017, "b": 9.498, "c": 5.33, "beta": 111.09}, "sites": [["Mn", "4e", 0, 0.1193, 0.25], ["Mn", "4e", 0, 0.7678, 0.25], ["Si", "8f", 0.199, 0.4175, 0.2313], ["O", "8f", 0.1233, 0.266, 0.1312], ["O", "8f", 0.1254, 0.0852, 0.6503], ["O", "8f", 0.1464, 0.4765, 0.4699]], "relaxed_in": "AM05", "starting_structure": "a measured one from the Crystallography Open Database"}, "values": {"bulk_modulus_in_GPa": 60, "shear_modulus_in_GPa": 33, "Young's_modulus_in_GPa": 84}, "notes_on_the_results": {"notes": ["Elastic constants in GPa (atoms relaxed under strains of about 1%, x along a and y in the plane of a and b): C₁₁ = 80.3, C₁₂ = 24.8, C₁₃ = 54.6, C₂₂ = 82.0, C₂₃ = 78.8, C₃₃ = 228, C₄₄ = 46.6, C₅₅ = 39.2, C₆₆ = 23.8, C₁₅ = 22.1, C₂₅ = 18.2, C₃₅ = 16.5, C₄₆ = 9.4.", "A polycrystal, by Hill's mean: bulk modulus 59.7 GPa, shear modulus 33.1 GPa, Young's modulus 83.8 GPa, Poisson's ratio 0.27. The crystal is so anisotropic that the mean is only a rough guide, since Reuss's and Voigt's bounds put the bulk modulus between 40.9 and 78.5 GPa."]}, "run_times": {"this_calculation": ["The learned potential PET-OMat, finite-difference Hessian to precondition DFT's relaxation, 9 runs (40 atoms): 14 to 20 s each on 4 vCPUs (Intel Xeon), summing to 2.4 min.", "VASP, AM05 relaxation in a fixed cell for the elastic constants, 9 runs (40 atoms, 45 k-points, spin-polarised): from 8.8 min (2 steps) to 92 min (8 steps) on 32 vCPUs, summing to 7.1 h.", "Together these used 226 vCPU-hours."]}}